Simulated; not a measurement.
{"formula": "ScNi", "space_group": "Pm-3m", "property": "relaxed structure and ground state", "method": {"name": "PBE", "program": "VASP 6.6.1", "in_general": "The crystal is relaxed with density functional theory in VASP, a plane-wave PAW code, using PBE, a GGA functional, with spin. DFT starts from a learned potential's guess (PET-MAD or PET-OMat) where that lies near the starting structure, and from the starting structure too where the guess goes far. A few collinear magnetic orders are tried wherever a moment survives, and the relaxation keeps the starting symmetry unless such an order lowers it. All this is at 0 K, for perfectly ordered crystals, without zero-point energy, spin–orbit coupling, a Hubbard U or long-range dispersion forces. VASP gives the energies, forces and stresses, and our own optimiser moves the atoms and the cell, with the stress corrected for the finite cutoff."}, "values": {"volume_Å3_per_atom": 15.91, "density_g_per_cm3": 5.41, "formation_energy_eV_per_atom": -0.513, "band_gap_eV": 0.0, "magnetic_order": "none"}, "structure": {"cell": {"a": 3.169}, "sites": [["Sc", "1a", 0, 0, 0], ["Ni", "1b", 0.5, 0.5, 0.5]], "relaxed_in": "PBE", "starting_structure": "a measured one from the Crystallography Open Database", "before_relaxation": {"space_group": "Pm-3m", "cell": {"a": 3.171}, "sites": [["Sc", "1a", 0, 0, 0], ["Ni", "1b", 0.5, 0.5, 0.5]]}}, "measured": ["Measured at an unlisted temperature: a = 3.171 Å (Transactions of the Metallurgical Society of AIME 224, 1082, 1962; COD 1523178). The relaxed volume is 0.2% smaller."], "notes_on_the_results": {"notes": ["Relaxed ScNi: space group Pm-3m, 2 atoms in the primitive cell, 15.91 Å³ per atom, 5.41 g/cm³", "Neighbours: Sc has 8 Ni at 2.74 Å and 6 Sc at 3.17 Å. Ni has 8 Sc at 2.74 Å and 6 Ni at 3.17 Å.", "Formation energy: −0.513 eV per atom, from hcp Sc (space group P6_3/mmc) and ferromagnetic fcc Ni (space group Fm-3m).", "Magnetism: no moments. No lower state came from starting with parallel or opposed spins.", "Band gap (PBE): none, so it is a metal. The density of states at the Fermi level, averaged over about 0.1 eV, is 0.69 per eV per atom."]}, "run_times": {"this_calculation": ["VASP, PBE single point, 9 runs (light settings): from 9 s (2 atoms, 1,458 k-points) to 74 s (4 atoms, 686 k-points, spin-polarised) on 16 vCPUs, summing to 3.7 min.", "The learned potential PET-OMat, finite-difference Hessian to precondition DFT's relaxation, 2 runs (2 atoms): 6 to 8 s each on 4 vCPUs (AMD EPYC).", "VASP, PBE relaxation, 2 runs (2 atoms): 24 s (3,456 k-points, 2 steps) and 28 s (1,458 k-points, 3 steps) on 16 vCPUs (Intel Xeon).", "VASP, PBE single point with band energies (2 atoms, 1,372 k-points, bands at 140 k-points): 14 s on 16 vCPUs (AMD EPYC).", "Together these used 78 vCPU-minutes."]}}